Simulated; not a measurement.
{"material": "amorphous Zr₄₅Sc₂₉Ta₁₉Mg₇ oxide", "nominal_atomic_percent": {"Mg": 2.43, "O": 65.28, "Sc": 10.07, "Ta": 6.6, "Zr": 15.62}, "how_its_cells_were_made": "The learned potential PET-MAD-S 1.6 cooled 6 melts of about 100 atoms (starting temperature 3900 to 4300 K) at 86 to 95 K/ps, with its pressure corrected to DFT's, to 45% of their starting temperature, and then to 300 K in a few ps. VASP, in r²SCAN+rVV10 without spin, then relaxed each glass's atoms and volume at 0 K. Springs kept the hot anions from pairing. So fast a quench leaves more disorder than a real glass has, and the composition may really crystallise or unmix.", "cell": "Number 4 of 6. One cell's values scatter about the glass's.", "atoms_in_the_cell": {"Mg": 3, "O": 63, "Sc": 10, "Ta": 6, "Zr": 15}, "structure": {"method": "A learned potential's quench, last relaxed in r²SCAN+rVV10 by our DFT code.", "cubic_cell_side_angstrom": 10.565, "positions_angstrom": {"Mg": [[8.5, 8.21, 7.32], [2.37, 6.84, 7.68], [3.59, 9.86, 7.8]], "O": [[3.94, 6.69, 6.67], [1.96, 3.19, 9.73], [3.7, 1.22, 8.44], [2.81, 4.56, 1.45], [7.43, 1.09, 3.1], [10.4, 9.05, 3.38], [2.33, 10.44, 3.07], [6.64, 2.83, 9.39], [9.06, 2.68, 1.48], [10.52, 3.16, 8.25], [0.24, 3.93, 3.63], [1.14, 1.44, 6.04], [6.09, 5.18, 6.78], [3.81, 6.39, 9.31], [7.52, 7.56, 0.94], [4.9, 7.84, 0.99], [6.37, 5.65, 9.48], [2.11, 6.9, 0.52], [1.33, 9.35, 5.88], [7.76, 10.32, 10.1], [6.55, 2.31, 6.77], [4.35, 3.95, 9.82], [9.21, 1.25, 6.69], [9.79, 6.75, 0.36], [7.84, 4.89, 0.77], [6.64, 7.93, 6.63], [0.69, 1.28, 0.57], [0.84, 6.73, 6.53], [4.54, 9.22, 3.37], [3.45, 1.85, 1.39], [9.5, 6.85, 8.44], [6.86, 10.54, 5.26], [8.82, 3.97, 6.47], [8.86, 4.55, 9.09], [1.98, 7.23, 4.02], [9.38, 9.21, 5.81], [5.51, 6.65, 4.42], [2.26, 8.5, 8.79], [8.95, 6.41, 5.78], [10.14, 1.09, 3.9], [9.02, 10.34, 1.71], [10.18, 6.46, 3.09], [9.95, 9.33, 8.34], [3.08, 4.53, 3.95], [1.29, 5.63, 8.92], [5.27, 5.14, 1.69], [8.24, 3.34, 4.24], [4.85, 8.78, 9.05], [4.12, 9.39, 5.96], [0.26, 9.09, 0.53], [7.67, 5.66, 3.26], [7.42, 8.49, 3.51], [0.96, 4.03, 6.19], [3.63, 3.68, 6.94], [0.26, 4.58, 1.11], [8.99, 1.77, 9.73], [6.11, 2.71, 1.46], [3.16, 9.95, 0.52], [5.75, 10.55, 1.18], [4.73, 1.51, 3.6], [7.33, 7.8, 8.98], [1.03, 0.64, 8.5], [5.62, 3.86, 4.45]], "Sc": [[5.01, 2.74, 8.07], [2.55, 1.22, 10.19], [9.41, 8.05, 1.86], [1.51, 5.4, 2.84], [6.2, 6.83, 2.53], [0.45, 7.69, 9.62], [8.5, 10.16, 3.99], [4.27, 3.51, 2.64], [9.91, 10.52, 9.96], [1.82, 2.65, 7.49]], "Ta": [[6.1, 4.18, 0.25], [4.19, 0.28, 2.24], [0.09, 10.51, 6.87], [2.7, 4.97, 10.21], [8.27, 6.27, 9.89], [3.41, 8.13, 10.44]], "Zr": [[10.5, 7.55, 4.92], [8.26, 2.67, 8.01], [2.76, 8.99, 4.49], [10.42, 3.15, 10.37], [6.53, 1.97, 4.64], [7.44, 5.14, 5.2], [0.4, 0.22, 2.35], [7.61, 1.27, 1.07], [5.57, 6.8, 7.95], [5.92, 8.78, 5.01], [9.15, 4.44, 2.49], [10.25, 2.77, 5.17], [10.27, 5.18, 7.39], [4.23, 5.06, 5.49], [6.42, 8.95, 10.46]]}}, "density": {"method": "The volume that VASP's r²SCAN+rVV10 gave after the learned potential's quench.", "known_error": "It was 4% from the measured density (root mean square) in 45 oxide glasses and dense films.", "g_per_cm3": 5.61}, "thermal_conductivity": {"method": "Calculated by the harmonic theory of Allen and Feldman, in r²SCAN+rVV10 without spin, by our plane-wave PAW DFT code. That relaxed the cell's atoms again at its volume, to 0.003 eV/Å, and found its force constants by perturbation theory, at 500 eV and Γ. They were interpolated to 4×4×4 wavevectors, with the long-ranged forces of the Born charges. A mode's diffusivity sums its couplings to the others by the heat flux, and we gave that sum's delta function a Gaussian's standard deviation of 1.2 meV, which is four spacings of the lower half of the modes. The modes have Bose–Einstein statistics, and the structure is frozen at every temperature. Anharmonicity, the long free paths of sound waves, any electrons' heat and a film's interfaces are left out.", "known_error": "It usually reads low, and it failed its check on films. For about 55 bulk oxide glasses at room temperature, it gave a median 0.8 of the measured value, and 0.65 to 1.1 for eight in ten. About a quarter of those were measured as diffusivities, which we multiplied by our own heat capacities. For 19 oxide and nitride films the median was 0.8 too, but that range was 0.5 to 1.6, and it predicted the changes between one laboratory's films no better than assuming none. In–Zn and In–Ga–Zn oxides read 0.45 to 0.75, and no oxide of Hf or Zr could be checked. Other temperatures are nearly unchecked, and the cold values can be much lower still, as Si₃N₄'s was at 100 K.", "at_300_k_w_per_m_k": 1.01, "along_x_y_and_z_at_300_k_w_per_m_k": [1.05, 1.02, 0.969], "by_temperature_w_per_m_k": {"100 K": 0.47, "150 K": 0.682, "200 K": 0.834, "250 K": 0.94, "300 K": 1.01, "400 K": 1.1, "500 K": 1.15, "600 K": 1.18}}, "dielectric_response": {"method": "Perturbation theory in r²SCAN+rVV10 by our DFT code, on a shifted 2×2×2 mesh, with the ions' part from the harmonic modes at Γ. One soft mode can dominate that part in a cell.", "known_error": "These weren't themselves checked against measurements. In 356 oxide cells both constants were a median 2% above those of a method in VASP, whose static constant erred by about 25% against measured oxides. That one was 1.6 to 1.8 times too high for five of nine films with much La or Zr, and only 0.4 to 0.6 of the four highest measured constants, those of Nb₂O₅, SrTa₂O₆, LaLuO₃ and a bismuth borate.", "electronic_dielectric_constant": 4.51, "static_dielectric_constant": 20.8, "mean_born_charges_e": {"Mg": 2.21, "O": -2.5, "Sc": 3.83, "Ta": 5.96, "Zr": 5.13}}, "run_times": ["r²SCAN+rVV10 relaxation, perturbation theory with a field and Allen–Feldman sums in our DFT code (97 atoms): 511 s on 16 vCPUs (AMD EPYC)."]}